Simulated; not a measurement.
{"formula": "Ni3Zn2In", "space_group": "P4/mmm", "property": "optical response and colour of a metal", "method": {"name": "r²SCAN", "program": "dft", "known_error": "In our tests on 21 metals, its reflectance near 633 nm missed the measured one by 4 percentage points in the median, but by 19 to 28 in copper, TiN and AuAl₂, and in an earlier test by 38 in VN."}, "notes": ["The spectrum is that of independent particles, without local fields or spin–orbit coupling. The free electrons' damping isn't calculated, but taken as 0.1 eV. The transitions between bands are smeared by 0.1 eV, and their lifetimes, which would smooth peaks and dips, are left out.", "A reflectance is a flat surface's at normal incidence, and the colour is that of its mirror reflection in daylight. They and ε are means over polarisations. The film is free-standing and has that mean ε, and the sunlight is AM1.5G. The sphere is far smaller than the wavelength, and a value for a range is a mean over photon energy. The dip is the lowest clear local minimum from 390 to 750 nm, and its place is only rough.", "The lowest plasmon is taken as the first energy at which ε₁ rises through zero with an ε₂ under 2, or under 5 if that zero is sharp. The strongest peak of energy loss can lie far higher. Over 8 eV ε₁ often grazes zero, so the plasmon can be many eV wide, and another zero could have counted. Its energy hasn't been tested against measurement."], "structure": {"cell": {"a": 2.907, "c": 9.057}, "sites": [["Ni", "1a", 0, 0, 0], ["Ni", "2g", 0, 0, 0.3063], ["Zn", "2h", 0.5, 0.5, 0.1537], ["In", "1d", 0.5, 0.5, 0.5]], "relaxed_in": "r²SCAN", "starting_structure": "a calculated one from the Alexandria database"}, "values": {"unscreened_plasma_energy_of_free_electrons_eV": 5.79, "least_unscreened_plasma_energy_over_polarisations_eV": 5.7, "polarisation_of_plasmon_and_onset": "none, as they are those of the mean ε", "lowest_plasmon_eV": 13.33, "interband_onset_eV": null, "reflectance_percent": {"450 nm": 32, "550 nm": 48, "633 nm": 59, "650 nm": 60}, "permittivity_at_633_nm": {"ε1": -6.6, "ε2": 11}, "dip_in_reflectance": {"wavelength_nm": 420, "reflectance_percent": 30}, "interband_ε2": {"0.5 eV": 33, "0.75 eV": 15, "1 eV": 15, "1.25 eV": 20, "1.5 eV": 18, "2 eV": 10, "3 eV": 7.1, "5 eV": 7.4}, "plasmonic_quality_−ε1/ε2_at_633_nm": 0.59, "colour_CIELAB": {"L*": 75, "a*": 4, "b*": 19, "C*": 20}, "sunlight_absorbed_by_an_opaque_piece_percent": 40, "daylight_through_a_10_nm_film_percent": 43, "width_of_hyperbolic_range_eV": 0.0, "absorption_of_a_small_sphere_in_water_um2_per_um3": {"400 to 700 nm": 24, "700 to 1350 nm": 6.4}, "mean_interband_ε2_from_800_to_2500_nm": 18}, "ground_state": {"method": "r²SCAN", "program": "dft", "energy_above_hull_meV_per_atom": 64, "magnetic_order": "none"}, "notes_on_the_results": {"notes": ["The free electrons' plasma energy is 5.79 eV (5.7 across c and 6.0 along c). The mean ε₁ first rises through zero at 2.54 eV, but with an ε₂ of 7.0 that is too damped to count as a plasmon. The lowest zero that is sharp, or has little loss, is the plasmon at 13.33 eV.", "Up to 8 eV, the mean ε₂ of the transitions between bands has local peaks of 20 at 1.3 eV, 21 at 3.8 eV and 9.1 at 5.5 eV. It is already over 1 at 0.3 eV, the lowest energy that is looked at, so no onset is given. A clear window, in which it stays under 1 just above the plasmon, is looked for only where the plasmon lies under 5 eV.", "At 633 nm, depending on the polarisation, it reflects 56% across c and 64% along c, a contrast of 8 points.", "Between 0.5 and 5 eV, a small sphere of it in water absorbs with its most prominent peak at 2.46 eV, where its cross-section for each volume is 30 μm² per μm³ and ε is −3.1 + 8.2i for the polarisation that absorbs most. By 5 eV that cross-section has risen further, to 64. The sphere's plasmon needs ε₁ near −3.5 and a small ε₂.", "From 5.08 eV to 5.44 eV, ε₁ is negative for one polarisation and positive for another, and that is the widest of several such stretches. But to count as hyperbolic it has to be larger in size than ε₂ in both, and no such range is 0.05 eV wide. Within that stretch it comes nearest at 5.39 eV, where ε is −0.51 + 8.8i across c and 0.65 + 9.9i along c."]}, "run_times": {"this_property": ["r²SCAN single point with independent-particle optics (6 atoms, 768 k-points, 192-point k-mesh for the optics, 88 bands, k·p interpolation between the k-points): 66 s on 4 vCPUs (AMD EPYC)."]}}